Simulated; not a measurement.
{"formula": "Cs2MnGeCl6", "space_group": "Fm-3m", "property": "electric field gradients and quadrupole couplings", "method": {"name": "r²SCAN+U+rVV10 (U = 1.7 eV on Mn)", "program": "our DFT code", "known_error": "In our tests on 74 crystals, none a known magnet or with a U, 83 quadrupole couplings lay typically 10% from the measured ones, but small ones can be far off, and in four salts with nearly degenerate d orbitals Fe's Mössbauer splittings were mostly 1.6 to 3 times too large."}, "notes": ["The gradients are for atoms at rest. Vzz is the tensor's principal value of largest size. A coupling is the size of eQVzz/h, for the isotope's tabulated quadrupole moment Q (Stone, IAEA, INDC(NDS)-0833, 2021).", "The gradients are those of the magnetic state, whose order, uneven filling of the orbitals or slight distortion can give a site a gradient or an asymmetry that the structure's symmetry forbids. Where it makes a site's atoms differ, the largest is given. An NQR line leaves out the hyperfine field of that order, which would split it.", "The remaining notes are on the crystal's structure and ground state.", "In our tests on five chlorides and bromides, the gap in r²SCAN with a U was up to 1.5 eV too narrow.", "r²SCAN+U+rVV10 can choose the wrong magnetic order, or give one to a crystal that really has none."], "structure": {"cell": {"a": 10.339}, "sites": [["Cs", "8c", 0.25, 0.25, 0.25], ["Mn", "4a", 0, 0, 0], ["Ge", "4b", 0.5, 0.5, 0.5], ["Cl", "24e", 0.2446, 0, 0]], "relaxed_in": "r²SCAN+U+rVV10 (U = 1.7 eV on Mn)", "starting_structure": "a calculated one from the Open Quantum Materials Database"}, "values": {"sites": {"Cs": {"Vzz_1e21_V_per_m2": 0.0}, "Mn": {"Vzz_1e21_V_per_m2": 0.0}, "Ge": {"Vzz_1e21_V_per_m2": -0.132, "asymmetry": 0.0, "isotope": "73Ge", "quadrupole_coupling_size_MHz": 0.626, "highest_NQR_line_MHz": 0.104}, "Cl": {"Vzz_1e21_V_per_m2": 11.4, "asymmetry": 0.0, "Vzz_axis": "along ⟨100⟩ (along its bonds to Ge and Mn)", "isotope": "35Cl", "quadrupole_coupling_size_MHz": 22.6, "highest_NQR_line_MHz": 11.3}}}, "ground_state": {"method": "r²SCAN+U+rVV10", "program": "our DFT code", "energy_above_hull_meV_per_atom": 21, "magnetic_order": "antiferromagnetic"}, "repeats": [{"of": "a calculation of field gradients", "report": ["Electric field gradients at Cl, by VASP in r²SCAN+U+rVV10, for the crystal at rest. Vzz is the tensor's principal value of largest size, in 10²¹ V/m², and η its asymmetry. C_Q is the size of eQVzz/h, for ³⁵Cl, which has spin 3/2 and Q = −81.7 mb. Every atom is held where it was in our DFT code's calculation of the field gradients.", "Cl: Vzz = +10.9 along ⟨100⟩ (along its bonds to Ge and Mn) and η = 0, so ³⁵Cl has C_Q = 21.6 MHz and its NQR line at 10.8 MHz.", "Among this site's atoms, Vzz lies along 3 different directions.", "Vzz at other sites: Cs 0 by symmetry, Mn 0 by symmetry, Ge −0.13.", "In our tests in r²SCAN, gradients of over 10²¹ V/m² differed between the two codes by 2.5% in the median, and by 14% or more at one site in ten.", "The number of sites follows from the structure, which the repeat holds, so it isn't checked."], "run_times": {"this_calculation": ["Our DFT code, r²SCAN+U+rVV10 single point (20 atoms, 25 k-points, spin-polarised): 22 s on 4 vCPUs (Intel Xeon)."]}}], "notes_on_the_results": {"notes": ["Among the atoms of Cl, Vzz lies along 3 different directions.", "By Löwdin's projections, Cl's p orbital along the axis of Vzz holds 1.72 electrons, and the two across it 1.88 each on average. These counts move charge from anions to cations, so they compare only between sites with like neighbours, and to about 0.03 electron. In our tests an imbalance of under 0.2 electron followed the gradient poorly."]}, "run_times": {"this_property": ["Our DFT code, r²SCAN+U+rVV10 single point with electric field gradients (20 atoms, 108 k-points, spin-polarised): 40 s on 16 vCPUs (Intel Xeon).", "Our DFT code, r²SCAN+U+rVV10 single point (20 atoms, 108 k-points, spin-polarised): 42 s on 16 vCPUs (Intel Xeon).", "Together these used 22 vCPU-minutes."]}}